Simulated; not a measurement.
{"title": "A matched pair for the selective deposition of HfO₂: HfCl₄, with Hthd as the inhibitor, on W(110) and on SiO₂", "precursor": "HfCl₄ [hafnium tetrachloride]", "inhibitor": "Hthd [2,2,6,6-tetramethyl-3,5-heptanedione (enol)]", "co-reactant": "H₂O [water]", "series": ["Selective deposition: HfCl₄ [hafnium tetrachloride], after each inhibitor, on two surfaces. The first is bare W(110), and the second is amorphous SiO₂ with 4.1 OH per nm²"], "method": "Plane-wave PAW DFT, on periodic slabs. Learned potentials quenched any glass and proposed the poses and paths, and r²SCAN+rVV10 refined the lowest, so it gives the structures, bond lengths and charges. The other functionals' energies are single points on those structures, with hybrids only where the slab has a gap. A lower pose or path may exist, and only a few sorts of first reaction were searched. On a layer those were up to three sorts at what is left of the surface, and one attack on the inhibitor.", "known_errors": "Such calculations failed our test of whether they predict a measured selectivity. A kinetic rule, which we fixed beforehand, turned their energies into a call of growth on one surface, on the other, or with no selectivity. It was right for 22 of 50 published cases (44%), where always saying “no selectivity” is right for 25. Of the 25 selective cases it got 6 and had 3 backwards, and it called 9 of the other 25 selective. Where all the functionals agreed it was right for 19 of 38. On 24 further cases it got 11, as does that same guess. This tests the slabs, the energies and that rule together, and says nothing of any one energy's accuracy. The simpler comparisons of rates that are given here weren't tested themselves, and neither they nor the methods' agreement should be read as a forecast of whether or where a film grows. Each surface is one small, ideal patch, which is taken to stay as it is. A rate is that of the most reactive site that was found, however scarce, so a face with few such sites can seem as reactive as one with many. Steps, grain boundaries, dirt, later reactions, the precursor's decomposition in the gas and the growth of nuclei are left out, so a ratio of first steps' rates isn't a film's selectivity. This method's transition states missed our check against measurements: r²SCAN+rVV10 put 18 of 19, mostly of small molecules on silicon and metals, lower against the gas than experiments do, and was off by 0.38 eV on average (76% of their mean size, or 3.7 decades in a rate at 250 °C), and rev-vdW-DF2 by 0.30 eV (59%). A second check judged r²SCAN+rVV10's mean errors by pass marks that we fixed beforehand. Its measurements are mostly of small molecules, and its desorptions mostly of weakly bound ones, near 200 K. The 55 free-energy barriers to desorption from metals were 22% off, mostly too high, which passes, but is no better than guessing one value for all (rev-vdW-DF2 was 30% off, mostly too low, and misses). Without Au and Ag r²SCAN+rVV10's error is 32%, which would miss. The 31 on bare oxides and graphite were 18% off, which passes (rev-vdW-DF2 was 29% off, and misses). The 20 prefactors of desorption were 1.5 decades off, mostly too high, which only just passes, but is no better than guessing one value for all. The 16 free-energy barriers to a first reaction on metals were 26% off, mostly too low, which misses (rev-vdW-DF2 was 26% off, mostly too low, and misses). The 14 free-energy barriers to a layer's decomposition on metals were 51% off, mostly too high, which misses, and is no better than guessing one value for all (rev-vdW-DF2 was 50% off, and misses). The worst was four times too high, in a perfect layer that left its fragments no free site, and 3 more layers gave no value. The 10 chances that a precursor reacts at a collision were 4.2 decades off, too high in 8, which misses, and is no better than guessing one value for all (rev-vdW-DF2 was 4.0 decades off, too high in 8, and misses). About half of those references are our estimates from the dose that saturates a face, whereas the calculation is for its best site. The 12 chances that H₂ or CH₄ reacts at a collision with a metal were 1.6 decades off, too high in 12, which passes (rev-vdW-DF2 was 1.0 decades off, too high in 10, and passes). The 43 full layers' densities were 27% off, which misses. On metals the outcome was right for 42 of 43 molecules that react on heating, and 18 of 27 that leave whole, which misses. Another 5 of its slowest cases hadn't ended. No rate was checked for a precursor of Mo, Ru or Hf, on a native oxide, or for any precursor on a layer. The SiO₂ slab isn't in its lowest form. The values here count from the slab as it was prepared, unless they say otherwise.", "definitions": "Energies are electronic ones, in eV, with no zero-point term. A binding energy, a top and a reaction energy count from the surface and the molecule apart, and are negative where they lie lower. A reaction's top is its highest saddle, or what stands in for one, and its products may lie higher still. Its barrier is that top above the whole molecule's bound state, as it's given. No barrier was searched between that state and the gas or a path's start, so the desorption barrier is taken as the binding's size. A reaction's values are those of the site where its path was followed, and its product may lie lower at another. A table of the fastest reaction's rates takes each method's own fastest at each temperature. But on a layer each reaction's way in from the gas was followed too, and gives the top where it's the harder step. A layer's loss counts from the intact layer, with any co-reactant apart. It's that of one of the better-held molecules, so a weaker one may go sooner, and the last ones later. A method that has no value for it is given r²SCAN+rVV10's in the fates. Those and the uptakes are a freshly dosed layer's, before any co-reactant. A star marks what is bound to the surface, and ·H a molecule or ligand that has taken up a hydrogen.", "rates": {"about": "Rates are by transition-state theory, from each named method's energies on r²SCAN+rVV10's structures, with a value for each temperature. The spread is the range of the methods' logarithms. rev-vdW-DF2 and optB88-vdW are close kin, so their agreement shows little. Gases are ideal, with their translation, rigid rotation, symmetry number and spin. Calculated vibrations are r²SCAN+rVV10's harmonic ones, of the whole molecule and of the surface's light atoms that it engages. A small imaginary one counts as real, and any under 50 cm⁻¹ is raised to that. Vibrations from the clean face are r²SCAN+rVV10's harmonic ones for the same sort of state without the inhibitor, so they leave out any entropy that crowding takes. Estimated vibrations come from a rule of ours, which turns a gas's rigid motions into soft vibrations and is fitted to calculated ones, so their prefactors are only typical ones. On 919 calculated states, most of them outside that fit, it misses the free energy's thermal part by 12% on average (about 13-fold in a rate at 280 °C), and by far more with bulky ligands, so it's shifted to match a like calculated state where there is one. Every site is taken to cover 0.2 nm², to match the calculated one, to ignore its neighbours and to trap each molecule that strikes it while it's empty. Desorption follows from that by detailed balance. “At once” marks a constant over kT/h, about 10¹³ s⁻¹, where this theory fails and no spread is given. A reaction's rate is how fast an unreacted site is converted for good, if that were its only reaction. A product can fall back until its by-product leaves, or until a further step uses it up, which is assumed to take a second. Only the time that a site spends unreacted is counted, so a rate can exceed that step's. A layer's group that leaves as a molecule counts as lost only once it's in the gas. An H atom that splits off an arriving molecule on a metal is assumed not to return. The rate includes the wait for a molecule, so it can't exceed the collisions, and methods that all reach that limit may still differ on the barrier. Tunnelling, other conformers and a weakly bound molecule's free gliding are left out, so the spread isn't the whole error. These are single steps on an ideal face, and not rates of growth.", "celsius": [150, 250, 350], "pressures_Pa": {"precursor": 10, "inhibitor": 100, "co-reactant": 100}}, "surfaces": {"W(110)": {"is": "bare W(110)", "work_function_eV": {"r²SCAN+rVV10": 4.99}}, "SiO₂": {"is": "amorphous SiO₂ with 4.1 OH per nm²", "note": "This is one patch of 1.5 nm² of one glass, whose sites differ from each other and from other patches'. It has strained small rings, and hollows about 5 Å deep.", "slab's_band_edges_from_the_vacuum_eV": {"r²SCAN+rVV10": {"highest_filled": -8.15, "lowest_empty": -1.93}, "HSE06-D3(BJ)": {"highest_filled": -9.09, "lowest_empty": -1.75}}}}, "precursor_on_the_clean_surfaces": {"W(110)": {"cell": "1.13 nm², 64 atoms before the gas, 3×3 k-points and 510 eV", "whole_molecule": {"held_by": "4 bonds between its Hf and the face's W and 3 bonds between its Cl and the face's W", "shortest_distances_Å": {"its Hf to the face's W": 2.76, "its Cl to the face's W": 2.51}, "its_most_stretched_bond": "Hf–Cl, by 10%", "bader_charge_of_the_bound_molecule_e": -0.65, "binding_energy_eV": {"r²SCAN+rVV10": -3.09, "rev-vdW-DF2": -2.74, "optB88-vdW": -2.7, "spread": "0.39 eV (13%)"}, "vibrations": "calculated", "desorption": {"log10_prefactor_per_second_at_250_C": 17.4, "log10_rate_constant_per_second": {"r²SCAN+rVV10": [-18.1, -11.3, -6.7], "rev-vdW-DF2": [-14.0, -8.0, -3.9], "optB88-vdW": [-13.5, -7.6, -3.6], "spread": [4.6, 3.7, 3.1]}}}, "fastest_reaction_by_r²SCAN+rVV10_at_250_C": {"equation": "HfCl₄ → HfCl₃* + Cl*", "doubts": ["Some of these results are doubtful; see the notes after them."], "sort": "scission of its Hf–Cl bond", "lengths_at_its_top_Å": {"Hf–Cl, parting": 3.27}, "bader_charge_of_the_gas's_atoms_at_its_end_e": -1.16, "reaction_energy_eV": {"rev-vdW-DF2": -2.66, "optB88-vdW": -2.48}, "vibrations": "calculated", "log10_prefactor_per_second_at_250_C": 12.2, "notes_on_the_results": {"doubts": ["By r²SCAN+rVV10 at 250 °C its product mostly falls back, so its rate rests on the assumed further step, and would be higher if that is quicker, as when its parts move apart on the metal or one of them desorbs."]}}}, "SiO₂": {"cell": "1.45 nm², 101 atoms before the gas, 1×1 k-points and 540 eV", "whole_molecule": {"held_by": "2 bonds between its Hf and the face's O and 2 hydrogen bonds between its Cl and the face's H", "shortest_distances_Å": {"its Hf to the face's O": 2.32, "its Cl to the face's H": 2.36}, "its_most_stretched_bond": "Hf–Cl, by 6%", "bader_charge_of_the_bound_molecule_e": -0.04, "binding_energy_eV": {"r²SCAN+rVV10": -1.32, "rev-vdW-DF2": -1.03, "optB88-vdW": -1.28, "HSE06-D3(BJ)": -1.36, "ωB97M-V": -1.44, "spread": "0.41 eV (31%)"}, "vibrations": "calculated", "desorption": {"log10_prefactor_per_second_at_250_C": 17.4, "log10_rate_constant_per_second": {"r²SCAN+rVV10": [3.0, 5.7, 7.6], "rev-vdW-DF2": [6.4, 8.5, 9.9], "optB88-vdW": [3.5, 6.2, 8.0], "HSE06-D3(BJ)": [2.5, 5.4, 7.3], "ωB97M-V": [1.6, 4.6, 6.7], "spread": [4.8, 3.9, 3.2]}}}, "fastest_reaction_by_r²SCAN+rVV10_at_250_C": {"equation": "O–H* + HfCl₄ → O–HfCl₃* + HCl", "sort": "exchange of its Cl with the face's O–H", "lengths_at_its_top_Å": {"O–H, parting": 1.39, "H–Cl, forming": 1.43, "Hf–O, forming": 2.1}, "reaction_energy_with_the_by_product_in_the_gas_eV": {"r²SCAN+rVV10": -0.56, "rev-vdW-DF2": -0.43, "optB88-vdW": -0.59, "HSE06-D3(BJ)": -0.66, "ωB97M-V": -0.67, "spread": "0.24 eV (43%)"}, "desorption_barrier_of_the_by_product_eV": {"r²SCAN+rVV10": 0.5, "rev-vdW-DF2": 0.4, "optB88-vdW": 0.49, "HSE06-D3(BJ)": 0.43, "ωB97M-V": 0.49, "spread": "0.10 eV (20%)"}, "vibrations": "calculated", "log10_prefactor_per_second_at_250_C": 12.5}}}, "inhibitor_on_the_clean_surfaces": {"W(110)": {"cell": "1.48 nm², 84 atoms before the gas, 3×3 k-points and 540 eV", "whole_molecule": {"held_by": "2 bonds between its O and the face's W and 5 bonds between its C and the face's W", "shortest_distances_Å": {"its O to the face's W": 2.0, "its C to the face's W": 2.2}, "its_most_stretched_bond": "C–O, by 18%", "bader_charge_of_the_bound_molecule_e": -1.43, "binding_energy_eV": {"r²SCAN+rVV10": -3.15, "rev-vdW-DF2": -2.68, "optB88-vdW": -2.64, "spread": "0.51 eV (16%)"}, "vibrations": "calculated", "desorption": {"log10_prefactor_per_second_at_250_C": 20.6, "log10_rate_constant_per_second": {"r²SCAN+rVV10": [-17.7, -10.4, -5.4], "rev-vdW-DF2": [-12.2, -5.9, -1.7], "optB88-vdW": [-11.6, -5.4, -1.3], "spread": [6.1, 5.0, 4.1]}}}, "fastest_reaction_by_r²SCAN+rVV10_at_250_C": {"equation": "Hthd → C₁₁H₁₉O₂* + H*, in which further bonds part too", "sort": "scission of one of its C–H bonds", "lengths_at_its_top_Å": {"C–H, parting": 1.53}, "bader_charge_of_the_gas's_atoms_at_its_end_e": -2.15, "reaction_energy_eV": {"r²SCAN+rVV10": -3.73, "rev-vdW-DF2": -3.18, "optB88-vdW": -3.09, "spread": "0.64 eV (17%)"}, "vibrations": "calculated", "log10_prefactor_per_second_at_250_C": 12.9, "notes_on_the_results": {"doubts": ["Bonds other than its own changed too, and the energies include that."]}}, "other_reactions": [{"equation": "Hthd → thd* + H*, by O–H scission", "doubts": ["Some of these results are doubtful; see the notes after them."], "r²SCAN+rVV10": {"reaction_energy_eV": -4.64}, "notes_on_the_results": {"doubts": ["Its reaction energy is that of a lower form of the product, to which no way was calculated."]}}]}, "SiO₂": {"cell": "1.45 nm², 101 atoms before the gas, 1×1 k-points and 540 eV", "whole_molecule": {"held_by": "1 hydrogen bond between its O and the face's H", "shortest_distances_Å": {"its O to the face's H": 1.71}, "bader_charge_of_the_bound_molecule_e": 0.04, "binding_energy_eV": {"r²SCAN+rVV10": -1.26, "rev-vdW-DF2": -1.15, "optB88-vdW": -1.53, "HSE06-D3(BJ)": -1.34, "ωB97M-V": -1.33, "spread": "0.38 eV (30%)"}, "vibrations": "calculated", "desorption": {"log10_prefactor_per_second_at_250_C": 18.5, "log10_rate_constant_per_second": {"r²SCAN+rVV10": [4.9, 7.5, 9.3], "rev-vdW-DF2": [6.2, 8.6, 10.2], "optB88-vdW": [1.7, 5.0, 7.1], "HSE06-D3(BJ)": [3.9, 6.7, 8.6], "ωB97M-V": [4.2, 6.9, 8.8], "spread": [4.5, 3.6, 3.1]}}}, "fastest_reaction_by_r²SCAN+rVV10_at_250_C": {"equation": "OH* + Hthd → thd* + H₂O", "sort": "condensation of its O–H with the face's O–H group", "lengths_at_its_top_Å": {"O–H, parting": 1.55, "Si–O, parting": 2.01, "H–O, forming": 1.0, "Si–O, forming": 1.68}, "reaction_energy_with_the_by_product_in_the_gas_eV": {"r²SCAN+rVV10": -0.17, "rev-vdW-DF2": -0.11, "optB88-vdW": -0.48, "HSE06-D3(BJ)": -0.32, "ωB97M-V": -0.36, "spread": "0.37 eV (218%)"}, "the_same_with_the_product_settled_to_a_lower_form_which_the_rates_do_not_use_eV": {"r²SCAN+rVV10": -0.32, "rev-vdW-DF2": -0.19, "optB88-vdW": -0.5, "HSE06-D3(BJ)": -0.35, "ωB97M-V": -0.47, "spread": "0.31 eV (97%)"}, "desorption_barrier_of_the_by_product_eV": {"r²SCAN+rVV10": 0.44, "rev-vdW-DF2": 0.34, "optB88-vdW": 0.41, "HSE06-D3(BJ)": 0.35, "ωB97M-V": 0.4, "spread": "0.10 eV (23%)"}, "vibrations": "calculated", "log10_prefactor_per_second_at_250_C": 12.0}, "other_reactions": [{"equation": "Hthd → thd* + H*, by O–H scission, opening one of the face's Si–O bonds", "doubts": ["Some of these results are doubtful; see the notes after them."], "r²SCAN+rVV10": {"reaction_energy_eV": -0.61}, "notes_on_the_results": {"doubts": ["At 250 °C its product mostly falls back.", "Its reaction energy is that of a lower form of the product, to which no way was calculated."]}}]}}, "inhibitor_layers": {"W(110)": {"form": "a layer of C₁₁H₁₉O₂ from Hthd, held by C–W and O–W bonds (Hthd → C₁₁H₁₉O₂* + ½ H₂)", "molecules_in_the_cell": 2, "molecules_per_nm2": 1.3, "height_Å": 5.3, "bonds_to_the_face": {"C–W": {"for_each_molecule": 4.0, "mean_Å": 2.31}, "O–W": {"for_each_molecule": 4.0, "mean_Å": 2.14}}, "share_of_the_face_hidden_from_above": 0.74, "widest_opening_from_above_Å": 3.0, "widest_opening_with_one_missing_Å": 7.1, "energy_of_adding_the_first_eV": {"r²SCAN+rVV10": -3.69, "rev-vdW-DF2": -3.2, "optB88-vdW": -3.24, "spread": "0.49 eV (13%)"}, "loss_by_H₂O": {"equation": "C₁₁H₁₉O₂* + H₂O → Hthd + OH*", "doubts": ["Some of these results are doubtful; see the notes after them."], "note": "In r²SCAN+rVV10 its top is crossed far faster than this, and the rate is set by the escape of what leaves.", "reaction_energy_with_the_by_product_adsorbed_eV": {"r²SCAN+rVV10": -0.15, "rev-vdW-DF2": -0.07, "optB88-vdW": -0.1, "spread": "0.08 eV (53%)"}, "reaction_energy_with_the_by_product_in_the_gas_eV": {"r²SCAN+rVV10": 2.76, "rev-vdW-DF2": 2.33, "optB88-vdW": 2.39, "spread": "0.43 eV (16%)"}, "the_same_with_the_product_settled_to_a_lower_form_which_the_rates_do_not_use_eV": {"r²SCAN+rVV10": 2.34, "rev-vdW-DF2": 2.01, "optB88-vdW": 2.12, "spread": "0.33 eV (14%)"}, "vibrations": "calculated", "notes_on_the_results": {"doubts": ["A stretch of its way has no located saddle, and a higher one may lie there."]}}}, "SiO₂": {"form": "a layer of C₁₁H₁₉O₂ from Hthd, held by O–Si bonds, in place of some of the face's OH (Hthd + OH* → C₁₁H₁₉O₂* + H₂O)", "doubts": ["Some of these results are doubtful; see the notes after them."], "molecules_in_the_cell": 2, "molecules_per_nm2": 1.4, "height_Å": 4.9, "bonds_to_the_face": {"O–Si": {"for_each_molecule": 1.5, "mean_Å": 1.77}}, "hydrogen_bonds": {"the face's O–H to its O": {"for_each_molecule": 0.5, "mean_Å": 1.92}}, "share_of_the_face_hidden_from_above": 0.73, "widest_opening_from_above_Å": 3.4, "widest_opening_with_one_missing_Å": 6.9, "face's_protons_left_in_the_cell": {"O–H": 4}, "energy_of_adding_the_first_eV": {"r²SCAN+rVV10": -0.32, "rev-vdW-DF2": -0.19, "optB88-vdW": -0.5, "HSE06-D3(BJ)": -0.35, "ωB97M-V": -0.46, "spread": "0.31 eV (97%)"}, "loss_by_heat": {"equation": "C₁₁H₁₉O₂* + H* → Hthd", "doubts": ["Some of these results are doubtful; see the notes after them."], "note": "In r²SCAN+rVV10 its top is crossed far faster than this, and the rate is set by the escape of what leaves.", "reaction_energy_with_the_by_product_adsorbed_eV": {"r²SCAN+rVV10": 2.35, "rev-vdW-DF2": 2.04, "optB88-vdW": 2.09, "HSE06-D3(BJ)": 2.39, "ωB97M-V": 2.34, "spread": "0.35 eV (15%)"}, "reaction_energy_with_the_by_product_in_the_gas_eV": {"r²SCAN+rVV10": 3.46, "rev-vdW-DF2": 3.07, "optB88-vdW": 3.61, "HSE06-D3(BJ)": 3.58, "ωB97M-V": 3.58, "spread": "0.54 eV (16%)"}, "vibrations": "calculated", "log10_rate_per_molecule_per_second": {"r²SCAN+rVV10": [-21.0, -13.5, -8.4], "rev-vdW-DF2": [-16.4, -9.7, -5.3], "optB88-vdW": [-22.9, -14.9, -9.6], "HSE06-D3(BJ)": [-22.5, -14.6, -9.4], "ωB97M-V": [-22.5, -14.6, -9.4], "spread": [6.5, 5.2, 4.3]}, "notes_on_the_results": {"doubts": ["The layer is crowded, in that its weakest molecule gains up to 0.5 eV less than a lone one in r²SCAN+rVV10. Any one molecule's loss can relieve that, so a fast loss may only thin the layer."]}}, "loss_by_H₂O": {"equation": "C₁₁H₁₉O₂* + H₂O → Hthd + OH*", "doubts": ["Some of these results are doubtful; see the notes after them."], "reaction_energy_with_the_by_product_in_the_gas_eV": {"r²SCAN+rVV10": 0.34, "rev-vdW-DF2": 0.3, "optB88-vdW": 0.72, "HSE06-D3(BJ)": 0.48, "ωB97M-V": 0.57, "spread": "0.42 eV (124%)"}, "vibrations": "calculated", "notes_on_the_results": {"doubts": ["The layer is crowded, in that its weakest molecule gains up to 0.5 eV less than a lone one in r²SCAN+rVV10. Any one molecule's loss can relieve that, so a fast loss may only thin the layer."]}}, "notes_on_the_results": {"doubts": ["At 200 °C, with the inhibitor at 100 Pa and what it gives off at 0.1 Pa, this layer's free energy is up to 0.2 eV a cell above that of a layer of 1 molecule, by r²SCAN+rVV10 and a lone molecule's thermal terms. So it would fill only with more of the inhibitor, or less of that gas."]}}}, "precursor_on_a_full_layer": {"W(110)": {"cell": "1.48 nm², with 148 atoms in the slab and its layer, 2×2 k-points and a cutoff of 540 eV", "doubts": ["Some of these results are doubtful; see the notes after them."], "whole_molecule": {"held_by": "no bond or hydrogen bond, going by distances", "shortest_distances_Å": {"its Hf to an inhibitor's H": 3.25}, "height_of_its_Hf_above_the_undisturbed_layer's_highest_heavy_atom_Å": 1.5, "bader_charge_of_the_bound_molecule_e": -0.03, "binding_energy_eV": {"r²SCAN+rVV10": -0.55, "rev-vdW-DF2": -0.46, "optB88-vdW": -0.67, "spread": "0.21 eV (38%)"}, "vibrations": "estimated", "desorption": {"log10_prefactor_per_second_at_250_C": 16.5, "log10_rate_constant_per_second": {"r²SCAN+rVV10": [11.2, 12.2, 12.9], "rev-vdW-DF2": [12.3, "at once", "at once"], "optB88-vdW": [9.8, 11.1, 12.0], "spread": [2.5, null, null]}}}, "notes_on_the_results": {"doubts": ["The whole precursor also has a lower state between the inhibitors. In r²SCAN+rVV10 it lies at -1.77 eV from the gas, and a held structure on that way in at +0.14. The rates don't wait in it, and so may be too high where it's cool."]}}, "SiO₂": {"note": "These take the layer as given, though r²SCAN+rVV10 doesn't show it to stay at 150 °C.", "cell": "1.45 nm², with 161 atoms in the slab and its layer, 1×1 k-points and a cutoff of 540 eV", "whole_molecule": {"held_by": "bonding of its Hf to an inhibitor's O and hydrogen bonding of its Cl to the face's H", "shortest_distances_Å": {"its Cl to the face's H": 2.21, "its Hf to an inhibitor's O": 2.08}, "height_of_its_Hf_above_the_undisturbed_layer's_highest_heavy_atom_Å": -1.0, "bader_charge_of_the_bound_molecule_e": -0.1, "binding_energy_eV": {"r²SCAN+rVV10": -1.02, "rev-vdW-DF2": -0.82, "optB88-vdW": -1.1, "HSE06-D3(BJ)": -1.08, "ωB97M-V": -1.13, "spread": "0.31 eV (30%)"}, "vibrations": "estimated", "desorption": {"log10_prefactor_per_second_at_250_C": 18.2, "log10_rate_constant_per_second": {"r²SCAN+rVV10": [6.1, 8.4, 10.0], "rev-vdW-DF2": [8.5, 10.4, 11.6], "optB88-vdW": [5.2, 7.7, 9.4], "HSE06-D3(BJ)": [5.5, 7.9, 9.6], "ωB97M-V": [4.9, 7.4, 9.2], "spread": [3.6, 3.0, 2.4]}}}, "fastest_reaction_by_r²SCAN+rVV10_at_250_C": {"equation": "O–H* + HfCl₄ → O–HfCl₃* + HCl", "doubts": ["Some of these results are doubtful; see the notes after them."], "sort": "exchange of its Cl with the face's O–H", "lengths_at_its_top_Å": {"O–H, parting": 1.0, "H–Cl, forming": 2.49, "Hf–O, forming": 2.07}, "reaction_energy_with_the_by_product_in_the_gas_eV": {"r²SCAN+rVV10": -0.73, "rev-vdW-DF2": -0.55, "optB88-vdW": -0.77, "HSE06-D3(BJ)": -0.78, "ωB97M-V": -0.87, "spread": "0.32 eV (44%)"}, "desorption_barrier_of_the_by_product_eV": "The products lie under 0.1 eV higher apart than where the path ended, which may be a strained state.", "vibrations": "calculated and from the clean face and estimated", "log10_prefactor_per_second_at_250_C": 13.1, "notes_on_the_results": {"doubts": ["Its saddle wasn't followed down to the reactants and the products.", "The search met a form of the layer that lies 0.32 eV below the one that it was given, and its energies count from that."]}}, "other_reactions": [{"equation": "[C₁₁H₁₉O₂]* + HfCl₄ → Cl* + [C₁₁H₁₉O₂]HfCl₃, where the inhibitor's group is in square brackets", "doubts": ["Some of these results are doubtful; see the notes after them."], "r²SCAN+rVV10": {"reaction_energy_with_the_by_product_in_the_gas_eV": -0.21}, "notes_on_the_results": {"doubts": ["Its saddle wasn't followed down to the reactants and the products.", "The surface without what leaves was built afresh from the undisturbed layer, which gave a lower form than the search's own. No path to that form was searched.", "The search met a form of the layer that lies 0.32 eV below the one that it was given, and its energies count from that."]}}], "notes_on_the_results": {"doubts": ["The search met a form of the layer that lies 0.32 eV below the one that it was given, and its energies count from that."]}}}, "precursor_on_a_layer_with_one_molecule_missing": {"W(110)": {"cell": "1.48 nm², with 116 atoms in the slab and its layer, 2×2 k-points and a cutoff of 540 eV", "not_searched": ["No further reaction was searched, since in the learned potential the precursor reacts freely with the face itself."], "whole_molecule": {"held_by": "bonding of its Hf to the face's W and bonding of its Cl to the face's W", "shortest_distances_Å": {"its Cl to the face's W": 2.52, "its Hf to the face's W": 2.75}, "height_of_its_Hf_above_the_undisturbed_layer's_highest_heavy_atom_Å": -2.0, "bader_charge_of_the_bound_molecule_e": -0.75, "binding_energy_eV": {"r²SCAN+rVV10": -3.28, "rev-vdW-DF2": -2.91, "optB88-vdW": -2.95, "spread": "0.37 eV (11%)"}, "vibrations": "estimated", "desorption": {"log10_prefactor_per_second_at_250_C": 18.3, "log10_rate_constant_per_second": {"r²SCAN+rVV10": [-20.0, -12.7, -7.7], "rev-vdW-DF2": [-15.7, -9.2, -4.8], "optB88-vdW": [-16.2, -9.6, -5.1], "spread": [4.3, 3.5, 2.9]}}}, "fastest_reaction_by_r²SCAN+rVV10_at_250_C": {"equation": "HfCl₄ → HfCl₃* + Cl*", "doubts": ["Some of these results are doubtful; see the notes after them."], "sort": "scission of its Hf–Cl bond", "lengths_at_its_top_Å": {"Hf–Cl, parting": 3.1}, "reaction_energy_eV": {"r²SCAN+rVV10": -3.19, "rev-vdW-DF2": -2.79, "optB88-vdW": -2.79, "spread": "0.40 eV (13%)"}, "vibrations": "from the clean face and estimated", "log10_prefactor_per_second_at_250_C": 13.1, "notes_on_the_results": {"doubts": ["By r²SCAN+rVV10 at 250 °C its product mostly falls back, so its rate rests on the assumed further step, and would be higher if that is quicker, as when its parts move apart on the metal or one of them desorbs."]}}, "other_reactions": [{"equation": "HfCl₄ → its products* (Hf–Cl parted)", "doubts": ["Some of these results are doubtful; see the notes after them."], "r²SCAN+rVV10": {"reaction_energy_eV": -3.12}, "notes_on_the_results": {"doubts": ["No barrier was found.", "At 250 °C its product mostly falls back.", "That nothing hinders its way from the gas is the learned potential's finding alone."]}}]}, "SiO₂": {"note": "These take the layer as given, though r²SCAN+rVV10 doesn't show it to stay at 150 °C.", "cell": "1.45 nm², with 131 atoms in the slab and its layer, 1×1 k-points and a cutoff of 540 eV", "not_searched": ["The products of an attack at the O that anchors the inhibitor, with a ligand going to the face's Si didn't keep their bonds as DFT relaxed them."], "whole_molecule": {"held_by": "bonding of its Hf to the face's O and hydrogen bonding of its Cl to the face's H", "shortest_distances_Å": {"its Cl to the face's H": 2.27, "its Hf to the face's O": 2.26}, "height_of_its_Hf_above_the_undisturbed_layer's_highest_heavy_atom_Å": -2.3, "bader_charge_of_the_bound_molecule_e": -0.07, "binding_energy_eV": {"r²SCAN+rVV10": -1.45, "rev-vdW-DF2": -1.19, "optB88-vdW": -1.48, "HSE06-D3(BJ)": -1.55, "ωB97M-V": -1.57, "spread": "0.38 eV (26%)"}, "vibrations": "estimated", "desorption": {"log10_prefactor_per_second_at_250_C": 17.7, "log10_rate_constant_per_second": {"r²SCAN+rVV10": [0.3, 3.6, 5.9], "rev-vdW-DF2": [3.4, 6.1, 8.0], "optB88-vdW": [0.0, 3.4, 5.7], "HSE06-D3(BJ)": [-0.9, 2.7, 5.1], "ωB97M-V": [-1.1, 2.5, 4.9], "spread": [4.5, 3.6, 3.1]}}}, "fastest_reaction_by_r²SCAN+rVV10_at_250_C": {"equation": "O–H* + HfCl₄ → O–HfCl₃* + HCl", "sort": "exchange of its Cl with the face's O–H", "lengths_at_its_top_Å": {"O–H, parting": 1.43, "H–Cl, forming": 1.4, "Hf–O, forming": 2.04}, "reaction_energy_with_the_by_product_in_the_gas_eV": {"r²SCAN+rVV10": -0.65, "rev-vdW-DF2": -0.53, "optB88-vdW": -0.73, "HSE06-D3(BJ)": -0.78, "ωB97M-V": -0.77, "spread": "0.25 eV (38%)"}, "desorption_barrier_of_the_by_product_eV": {"r²SCAN+rVV10": 0.38, "rev-vdW-DF2": 0.34, "optB88-vdW": 0.43, "HSE06-D3(BJ)": 0.36, "ωB97M-V": 0.35, "spread": "0.09 eV (24%)"}, "vibrations": "calculated and from the clean face and estimated", "log10_prefactor_per_second_at_250_C": 13.1}}}, "comparison": {"about": "These are calculated steps on ideal slabs, and no forecast of whether or where a film grows, even where the methods agree. A rule that we built on such steps called 22 of 50 published cases of selective deposition rightly (44%), where always saying “no selectivity” gets 25. What follows comes from the same states as the rates above. The precursor's uptake is how often an empty site gains it for at least a second. Where the bound molecule stays that long, every collision is assumed to count, less any that a calculated saddle before that state turns back. Otherwise it's the collisions times the chance of its likeliest reaction that leaves its central atom there. It has a range where a product can fall back or carry that atom off, or where the whole molecule, if it ignored its neighbours, would fill most sites but leaves within a second, as the further step that uses that state up takes a second or no time. Where r²SCAN+rVV10 has a by-product leave within that second, its calculated exit is the further step, and gives no range. By our own criterion the inhibitor stays where a lone molecule takes the layer's form within 100 s at 100 Pa, and then can't return to the gas within a second. A form that loses an H to a metal, or an acidic one to a bare metallic nitride's N or a metal's adsorbed O (whose hop to the metal is assumed), stays instead unless it's over 0.2 eV uphill in free energy, with that H adsorbed or gone as H₂ at 0.1 Pa, and always where we lack the H's energy. The layer is then taken to be complete, unless heat removes one of its molecules, or takes one over the top of a scission on a metal (other than a β hydrogen's), within a second, which may only thin it, and the precursor then has no rate. Nor has it where a form that wouldn't last crosses such a top, or loses one of two fragments other than H, sooner than it returns to the gas. Otherwise, where no form stays the surface is taken to be clean, though a few molecules may still break there, and where only another form does, whose layer wasn't calculated, the precursor has no rate. A layer is full by our own cut-off on what a further molecule gains, and a missing molecule's site is as it was before the inhibitor came. Further bonds, cross-links and reactions of a molecule's leftover ligands are left out, and only a few sorts of loss were searched. A form that has given off a by-product is assumed not to return, though on a hydroxylated oxide it might, by taking a neighbouring OH's proton.", "the_inhibitor's_fate": {"W(110)": {"note": "These leave out its decomposition, which has no calculated rate.", "r²SCAN+rVV10": ["stays unless it decomposes", "stays unless it decomposes", "stays unless it decomposes"], "rev-vdW-DF2": ["stays unless it decomposes", "stays unless it decomposes", "stays unless it decomposes"], "optB88-vdW": ["stays unless it decomposes", "stays unless it decomposes", "stays unless it decomposes"]}, "SiO₂": {"r²SCAN+rVV10": ["reacts too slowly to stay", "stays but may not fill its layer", "stays but may not fill its layer"], "rev-vdW-DF2": ["reacts too slowly to stay", "reacts too slowly to stay", "reacts too slowly to stay"], "optB88-vdW": ["reacts too slowly to stay", "stays", "stays"], "HSE06-D3(BJ)": ["reacts too slowly to stay", "stays", "stays but may not fill its layer"], "ωB97M-V": ["reacts too slowly to stay", "stays", "stays"]}}, "log10_of_the_precursor's_uptake_on_W(110)_over_that_on_SiO₂": {"without the inhibitor": {"r²SCAN+rVV10": [0.0, 0.0, 0.0], "rev-vdW-DF2": [0.1, 0.4, 1.0], "optB88-vdW": [0.0, 0.0, 0.1], "spread": [0.1, 0.4, 1.0]}}, "at_250_C": {"the inhibitor": "By r²SCAN+rVV10, on W(110) the inhibitor stays unless it decomposes, and on SiO₂ it stays but may not fill its layer. On W(110) the layer's form comes from scission of its O–H bond, but a lone molecule mostly reacts by scission of one of its C–H bonds, from which no way to that form was calculated. On W(110) no rate is given for the layer's loss by heat. On SiO₂ the full layer's free energy is up to 0.3 eV a cell above that of 1 of its 2 molecules, with its by-product at 0.1 Pa, so it may not fill. By rev-vdW-DF2, on SiO₂ it reacts too slowly to stay.", "without the inhibitor": "By r²SCAN+rVV10, on W(110) the precursor binds by 3.1 eV and stays, and is assumed to be taken up at every collision, which is an upper limit, as any barrier on its way in is left out. On SiO₂ the precursor is taken up by reacting (O–H* + HfCl₄ → O–HfCl₃* + HCl), at about 10^4 s⁻¹. Its calculated uptake is within tenfold on the two by all 3 methods. It's over 1 s⁻¹ on both by all 3 methods."}}}